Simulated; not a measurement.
{"formula": "Bi2O2Te", "space_group": "I4/mmm", "property": "point defect", "of": {"defect": "Te vacancy"}, "method": {"name": "HSE06 supercell at one k-point, with the atoms relaxed from where r²SCAN left them after a search in PBEsol, and corrected for its size, with r²SCAN's changes of energy in a larger supercell of 120 atoms", "program": "VASP 6.6.1, with our DFT code for the band gap and the permittivities, and pydefect 0.10.1 for the correction", "known_error": "Seven anion vacancies' levels were 0.5 eV from measured ones on average; those tests had no larger supercell and no relaxation in the hybrid."}, "notes": ["A shallow level's depth isn't the hybrid's own, since the model takes its mass and permittivity from the study in r²SCAN.", "The remaining notes are on the crystal's structure and ground state.", "Without spin–orbit coupling, the gap in r²SCAN of a compound of Pb, Bi or Po can be far wider than the real one, as it is in PbTe and Bi₂Te₃.", "With spin–orbit coupling a gap in r²SCAN is usually too narrow, so it needn't be nearer the real one than the gap without."], "caution": "Some of these results are doubtful; see the notes after them.", "structure": {"cell": {"a": 3.989, "c": 12.79}, "sites": [["Bi", "4e", 0, 0, 0.3458], ["O", "4d", 0, 0.5, 0.25], ["Te", "2a", 0, 0, 0]], "relaxed_in": "r²SCAN", "starting_structure": "a calculated one from the Materials Project"}, "values": {"host_band_gap_eV": 0.29, "stable_charges": [2, 1, 0], "further_charges_may_be_stable": true, "transition_levels": [{"charges": "+2/+1", "above_valence_band_eV": 0.29, "below_conduction_band_eV": 0.0, "kind": "shallow donor"}, {"charges": "+1/0", "above_valence_band_eV": 0.29, "below_conduction_band_eV": 0.0, "kind": "shallow donor"}]}, "ground_state": {"method": "r²SCAN", "program": "our DFT code", "energy_above_hull_meV_per_atom": 0, "magnetic_order": "none"}, "notes_on_the_results": {"notes": ["Charges from +2 to 0 were calculated, in a supercell of 60 atoms whose images lie 11.3 Å apart. There, at one mean-value k-point, away from Γ, VASP relaxed five defect structures with PBEsol, and then, with r²SCAN, the best at each charge that the defect held. A relaxation stops, often at its first step in the second functional, once it is predicted to gain under 4 meV more in the first or 8 meV in the second, and that gain is counted. One that runs out of steps may have up to 50 meV left. The size correction (after Kumagai and Oba) uses a static permittivity taken as 150 to over 200 by axis. In our DFT code's perturbation theory with r²SCAN a polar vibration is too near zero in frequency to fix the permittivity, and that vibration is taken as real and very soft.", "VASP then relaxed the perfect cell and two of the defect's structures in HSE06, on the same lattice. The perfect cell's atoms moved by up to 0.01 Å, which gained 0.01 eV, and the defect's structures were given the same moves beforehand. The valence-band top is the perfect cell's highest level, moved by r²SCAN's step from its k-point to the true top. The gap of 0.29 eV is HSE06's by our DFT code on r²SCAN's structure, less the 0.01 eV by which relaxing narrowed it at the cell's k-point. Spin–orbit coupling is left out, and may narrow that gap by up to about 1 eV.", "With r²SCAN, VASP also relaxed the states that are stable or nearly so in a larger supercell, of 120 atoms whose images lie 14.4 Å apart, and corrected them likewise. That changed their energies by +0.09 eV at +2. HSE06 wasn't run in that cell, and its energies at those charges are given the same changes.", "As the Fermi level rises through the gap, the defect's charge goes from +2 to +1, then 0. (+2/+1) is shallow: no deeper state of its electron was found, and a hydrogen-like model with a calculated band mass of 0.18 free-electron masses binds it by under 0.01 eV. (+1/0) is shallow: no deeper state of its electron was found, and a hydrogen-like model with a calculated band mass of 0.18 free-electron masses binds it by under 0.01 eV. No negative state was found to be stable in the gap.", "Counting from the valence-band top, the study from r²SCAN's energies, in HSE06's gap of 0.30 eV on r²SCAN's structure, has (+2/+1) shallow, under 0.01 eV from the conduction-band bottom by a hydrogen-like model; (+1/0) shallow, under 0.01 eV from the conduction-band bottom by a hydrogen-like model.", "At a charge of +2, its 8 nearest Bi (at first 3.44 Å away) move about 0.1 Å outwards, its 8 nearest O (at first 3.77 Å away) move by under 0.05 Å on average, and its 4 nearest Te (at first 3.99 Å away) move about 0.2 Å inwards.", "In HSE06 some of the charge is in a band at a charge of +1, so that state is left out.", "The defect's own relaxation in HSE06 gained 0.02 eV at +2.", "No run was made at a negative charge, since the search stops where PBEsol shows no level of the defect's own for more electrons, so such a state isn't ruled out.", "These further numbers aren't settled. A state at a charge of +1 isn't counted, since some of the charge is in a band. If it is counted, then by HSE06's own states, at +2 and +1, (+2/+1) lies 0.66 eV inside the conduction band. The energy of so spread an electron depends on the cell. At its one k-point, the perfect crystal's lowest empty level lies 0.99 eV above the conduction-band bottom, and the electron gains up to 0.11 eV by exchange with itself.", "With so narrow a gap in r²SCAN the bands are far from parabolic, so the band mass is rough, and so is a shallow level's depth."]}, "run_times": {"this_property": ["Our DFT code, r²SCAN single point, 2 runs (5 atoms): 4 s (100 k-points) and 6 s (400 k-points) on 4 vCPUs (AMD EPYC).", "Our DFT code, HSE06 single point with band energies (5 atoms, 147 k-points, bands at 5 k-points): 6.8 min on 16 vCPUs (AMD EPYC).", "Our DFT code, r²SCAN single point with band energies (5 atoms, 243 k-points, bands at 4 k-points): 5 s on 4 vCPUs (AMD EPYC).", "Our DFT code, r²SCAN DFPT Γ-point phonons, permittivity and Born charges with their ground state (5 atoms, 243 k-points, 1,125-point k-mesh for the density and further k-points of its own for the field's response): 35 s on 16 vCPUs (AMD EPYC).", "Our DFT code, r²SCAN DFPT Γ-point phonons with their ground state (5 atoms, 972 k-points): 31 s on 16 vCPUs (AMD EPYC).", "pydefect, finite-size charge corrections, 7 runs: 2 to 4 s each on 4 vCPUs (AMD EPYC), summing to 19 s.", "Its runs, timed or not, include those on the perfect crystal, and the semilocal search for the defect's structures."]}}